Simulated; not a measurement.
{"formula": "Rb2Sn(IO3)6", "space_group": "R-3", "property": "lattice thermal conductivity", "of": {"temperature_K": 600}, "method": {"name": "the phonons' Boltzmann equation with three-phonon, four-phonon and isotope scattering, and wave-like tunnelling between branches, on forces from r²SCAN", "program": "The DFT code, phono3py 4.13 and FourPhonon 1.3, with our own scripts for the force constants", "known_error": "In our test of r²SCAN near 300 K on 7 crystals with such strongly damped phonons, it was typically a factor of 1.4 from the measured value, and mostly too low."}, "notes": ["The crystal is taken as perfectly ordered, and any mixing of its elements on one kind of site, as in a solid solution, would usually lower the conductivity, and greatly if their masses differ widely.", "The conductivity is a mean over directions, for the perfect lattice as it is at 0 K, whether or not that survives to this temperature.", "The force constants were fitted to the forces in 52 randomly displaced supercells, with Born charges found by perturbation theory with r²SCAN.", "The strongest bonds set the cubic forces' share, which says little of a loosely held atom.", "The carriers' medians are weighted by the heat that each mode carries, and that of the free path needn't be the product of the other two. These medians follow whichever modes still carry the heat, so more scattering can raise them.", "Branches are counted from the lowest at each wavevector.", "The phonons' mesh has 375 wavevectors, and a listed mode's share of the heat is that of all its equivalent wavevectors together. The modes nearest Γ also stand for the longer waves that the mesh misses, so their shares, and those of the lowest frequencies, depend on the mesh. The four-phonon rates are sampled at random, so the lifetime and share of a mode that is scattered mostly that way can be far off.", "Tunnelling between branches is in the conductivity, and is left out of the shares of the heat and of the medians.", "An element's sites are numbered in the order in which the structure lists them.", "Wavevectors q are in the reciprocal axes of the conventional cell.", "The values leave out spin–orbit coupling.", "The remaining notes are on the crystal's structure and ground state.", "The gap in r²SCAN is typically 20 to 30% too narrow, by our tests."], "caution": "Some of these results are doubtful; see the notes after them.", "structure": {"cell": {"a": 11.523, "c": 11.563}, "sites": [["Rb", "6c", 0, 0, 0.334], ["Sn", "3a", 0, 0, 0], ["I", "18f", 0.0177, 0.4033, 0.7786], ["O", "18f", 0.043, 0.5733, 0.3588], ["O", "18f", 0.0637, 0.1589, 0.1116], ["O", "18f", 0.0669, 0.5433, 0.1223]], "relaxed_in": "r²SCAN", "starting_structure": "a calculated one from the Materials Cloud three-dimensional crystals database, as copied in the data set Massive Atomic Diversity"}, "values": {"conductivity_W_per_m_K": 0.87, "conductivity_by_axis_W_per_m_K": {"a": 0.86, "b": 0.86, "c": 0.89}, "isotopically_pure_conductivity_W_per_m_K": 0.87, "conductivity_in_100_nm_grains_W_per_m_K": 0.82, "conductivity_by_axis_within_one_100_nm_grain_W_per_m_K": {"a": 0.81, "b": 0.81, "c": 0.84}, "frequency_below_which_heat_is_carried_in_100_nm_grains_cm-1": {"50%": 37, "90%": 208}, "percent_of_heat_by_the_lowest_three_branches_in_100_nm_grains": 66, "lattice_thermal_diffusivity_mm2_per_s": 0.37, "isochoric_heat_capacity_MJ_per_m3_K": 2.34, "heat_carriers": {"median_free_path_nm": 6.6, "median_speed_km_per_s": 1.9, "median_lifetime_ps": 3.1, "percent_of_heat_capacity_that_carries_half_the_heat": 0.62}, "frequency_below_which_heat_is_carried_cm-1": {"50%": 35, "90%": 188}, "percent_of_heat_by_frequency_cm-1": {"0 to 50": 69, "50 to 100": 14, "100 to 150": 5, "150 to 200": 3, "200 to 250": 1, "250 to 300": 1, "300 to 350": 2, "350 to 400": 2, "over 400": 4}, "percent_of_heat_by_branch": {"1": 24, "2": 26, "3": 19, "4": 2, "5": 2, "6": 1, "7 to 81": 26}, "modes_that_carry_the_most_heat": [{"branch": 3, "at": "q = (1/5, 0, 0)", "equivalent_wavevectors": 6, "frequency_cm-1": 24, "speed_km_per_s": 3.4, "lifetime_ps": 7.0, "percent_of_heat": 5.3}, {"branch": 2, "at": "q = (1/5, 0, 0)", "equivalent_wavevectors": 6, "frequency_cm-1": 14, "speed_km_per_s": 2.1, "lifetime_ps": 16, "percent_of_heat": 4.7}, {"branch": 1, "at": "q = (1/5, 0, 0)", "equivalent_wavevectors": 6, "frequency_cm-1": 13, "speed_km_per_s": 1.9, "lifetime_ps": 14, "percent_of_heat": 3.4}, {"branch": 1, "at": "q = (0, 1/5, 1/5)", "equivalent_wavevectors": 6, "frequency_cm-1": 17, "speed_km_per_s": 2.1, "lifetime_ps": 12, "percent_of_heat": 2.8}, {"branch": 2, "at": "q = (0, 1/5, 1/5)", "equivalent_wavevectors": 6, "frequency_cm-1": 20, "speed_km_per_s": 2.2, "lifetime_ps": 9.5, "percent_of_heat": 2.6}, {"branch": 3, "at": "q = (1/5, 0, 1/5)", "equivalent_wavevectors": 6, "frequency_cm-1": 29, "speed_km_per_s": 3.2, "lifetime_ps": 4.6, "percent_of_heat": 2.6}, {"branch": 2, "at": "q = (1/5, 0, 1/5)", "equivalent_wavevectors": 6, "frequency_cm-1": 20, "speed_km_per_s": 2.1, "lifetime_ps": 8.5, "percent_of_heat": 2.2}, {"branch": 3, "at": "q = (0, 1/5, 1/5)", "equivalent_wavevectors": 6, "frequency_cm-1": 29, "speed_km_per_s": 3.2, "lifetime_ps": 3.8, "percent_of_heat": 2.1}], "heat_capacity_weighted_anharmonic_linewidth_percent_of_frequency": 6.6, "cubic_forces_at_classical_thermal_displacements_percent_of_harmonic": 23, "four_phonon_percent_of_heat_carrying_phonons_scattering": 21, "tunnelling_percent_of_conductivity": 52}, "ground_state": {"method": "r²SCAN", "program": "dft", "energy_above_hull_meV_per_atom": 0, "magnetic_order": "none"}, "notes_on_the_results": {"notes": ["The conductivity would be 16% higher without four-phonon scattering, and unchanged in the relaxation-time approximation.", "Our own correction for the longest sound waves, which phono3py's mesh samples poorly, gives 7% of the conductivity.", "The grains' walls are taken to scatter every phonon. The conductivity in grains includes 0.45 W/(m K) of tunnelling, which was calculated again with the walls' scattering added to the modes' widths. The values by axis within one grain include tunnelling.", "Tunnelling isn't calculated again for the mean values without four-phonon scattering and with one isotope of each element, but is held at 0.45 W/(m K).", "By the fitted force constants, the lowest optical mode at Γ is 52 cm⁻¹, moving the atoms mostly perpendicular to c, with 67% of its kinetic energy on I and 32% on O (22% on O2); and the lowest mode of the waves that double the cell, at q = (1/2, 0, 1/2), is 39 cm⁻¹, with 56% of its kinetic energy on I and 35% on O (13% on O3 and 12% on O2). Under 40 cm⁻¹ the fit can be off by tens of cm⁻¹, and can hide a weak instability. A mode can be low because its atoms are heavy, so these shares needn't show which atom is held most loosely.", "At 600 K its phonons are strongly damped. Heat then also shifts their frequencies, which is left out, and can change the value by a third or more.", "A separate calculation of its harmonic spectrum, by frozen waves, found no imaginary mode at its own wavevectors."]}, "run_times": {"this_property": ["Drawing of randomly displaced supercells: 2 s on 4 vCPUs (AMD EPYC).", "r²SCAN single point, 56 runs: from 10 s (81 atoms, 4 k-points) to 37 s (135 atoms, 4 k-points) on 16 vCPUs, summing to 18 min.", "r²SCAN DFPT permittivity and Born charges with their ground state (27 atoms, 3×3×3 k-mesh, further k-points of its own for the field's response): 21 s on 16 vCPUs (AMD EPYC).", "phono3py and FourPhonon, phonon Boltzmann transport with three-phonon scattering and randomly sampled four-phonon processes, after a fit of force constants to given forces (27 atoms, 375 three-phonon q-points): 7.3 min on 16 vCPUs (AMD EPYC).", "Together these used 6.9 vCPU-hours."]}}